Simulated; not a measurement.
{"material": "CsAuCl3", "space_group": "Pm-3m (221)", "method": "Plane-wave PAW DFT in our DFT code, on a perfect, fully ordered crystal, which may really be disordered, or stable only at another pressure or temperature. The main method, r²SCAN, relaxed it at 0 K within its space group, and searched its primitive cell for a lower electronic or magnetic state. Its Fermi surface is in r²SCAN, PBEsol, LAK (the meta-GGA of Lebeda, Aschebrock and Kümmel), HSE06 and r²SCAN with spin–orbit coupling, all from that structure and any moments, with no further search. Spin–orbit coupling is left out unless it's named. The interpolated bands were cut into sheets at a row of energies, for a thermal mean at 295 K, and Chambers's formula was summed over the electrons' semiclassical orbits on them, without magnetic breakdown. Except in any section on phonons, the scattering isn't calculated. Every state is assumed to have either the same mean free path λ or the same relaxation time, whose size then cancels from the weak-field Hall coefficient.", "definitions": "The Hall tensor R is that of E = (R B) × J, and is negative for electrons. Its mean is a third of its trace. The Hall density is 1/|eR|, from that mean, and counts the carriers only for a single round pocket. ρλ is the resistivity times an equal path, and its mean is that of the mean conductivity. The Hall mobility is the size of the mean R over the mean resistivity, so in an anisotropic metal it mixes directions. It's left out where the anisotropy is extreme, or puts it above the mobility for every choice of axes. The ballistic conductance is per area of the named plane. x lies along a, y in the plane of a and b, and z at right angles to both.", "tests": "Our tests, as shares of a Hall tensor's largest component (or of 0.5e-10 m³/C, if that is more), for assumed scattering: in the main method, finer meshes and sheets moved about 4,000 metals' tensors at 0 K by a median 0.3%, about one in 100 by over 10%, and the worst by 56%. Our own sum over the triangles stands in for the orbits where the usual sheets failed, where ρλ differs over tenfold between directions, or where the tensors at 0 and 295 K lie very far apart. In PBEsol, VASP with BoltzTraP2 repeated 131 cells of up to 8 atoms within a median 2.5% for equal paths and 5% for equal times, though a tenth were over about 20% off, and the worst 73%. The finer settings moved the mean transverse magnetoresistance at 100 T nm by a median 0.3% of itself and up to 20%, where it's over 0.001%. HSE06's k-mesh is twice as coarse as the others', and neither it nor the phonons' meshes were tested.", "lab_check": "Our Hall coefficients missed their lab check, which was fixed beforehand for equal paths. In 15 nonmagnetic compounds at room temperature, two of them silicides and none an aluminide, the main method's differed from the measured ones by a median 59%, with one sign wrong, and 5 of 14 elements' signs were wrong too. For equal times the compounds' differed by 57%, with no sign wrong. With the phonons' own scattering they differed by 39%, with no sign wrong, in the 14 that gave a value. Most of the measurements are of films or were read off figures, and three doubtful ones were left out. Other studies of three of our worst misses, which we looked for only afterwards, differ from those used by up to tenfold and lie nearer to ours, so these figures may overstate our errors up to twofold.", "doubts": ["Dispersion may matter to its structure, and was left out, so any weakly bound layers or chains may lie too far apart."], "with_the_phonons'_scattering": "Its phonons weren't calculated, so its stability is unchecked too.", "Hall_coefficient_at_295_K_for_assumed_scattering_1e-10_m3_C": {"r²SCAN": {"equal_mean_free_paths": 4.97, "equal_relaxation_times": 5.86}, "PBEsol": {"equal_mean_free_paths": 4.99, "equal_relaxation_times": 5.72}, "LAK": {"equal_mean_free_paths": 4.95, "equal_relaxation_times": 5.95}, "HSE06": {"equal_mean_free_paths": 4.95, "equal_relaxation_times": 5.96}, "r²SCAN with spin–orbit coupling": {"equal_mean_free_paths": 4.98, "equal_relaxation_times": 5.85}}, "its_mean_for_equal_paths": {"sign": "All 5 methods with a value have it positive, though they share that assumption.", "range_across_methods_1e-10_m3_C": 0.04, "as_percent_of_their_mean_size": 0.81}, "from_that_mean": {"r²SCAN": {"sign": "as of holes", "Hall_density_1e22_per_cm3": 1.26, "Hall_density_per_atom": 0.342, "Hall_mobility_for_each_nm_of_path_cm2_V_s": 1.63}, "PBEsol": {"sign": "as of holes", "Hall_density_1e22_per_cm3": 1.25, "Hall_density_per_atom": 0.34, "Hall_mobility_for_each_nm_of_path_cm2_V_s": 1.64}, "LAK": {"sign": "as of holes", "Hall_density_1e22_per_cm3": 1.26, "Hall_density_per_atom": 0.343, "Hall_mobility_for_each_nm_of_path_cm2_V_s": 1.61}, "HSE06": {"sign": "as of holes", "Hall_density_1e22_per_cm3": 1.26, "Hall_density_per_atom": 0.343, "Hall_mobility_for_each_nm_of_path_cm2_V_s": 1.61}, "r²SCAN with spin–orbit coupling": {"sign": "as of holes", "Hall_density_1e22_per_cm3": 1.25, "Hall_density_per_atom": 0.341, "Hall_mobility_for_each_nm_of_path_cm2_V_s": 1.63}}, "by_band_in_r²SCAN_for_equal_paths": {"about": "The bands near the Fermi level, upwards in energy, but for those with next to no part. Two that a screw axis sticks together on a face of the zone count as one.", "bands": [{"percent_of_the_conductivity": 25.1, "part_of_the_mean_Hall_coefficient_1e-10_m3_C": 3.96}, {"percent_of_the_conductivity": 74.9, "part_of_the_mean_Hall_coefficient_1e-10_m3_C": 1.01}]}, "magnetoresistance": {"about": "The rise of the resistivity in a field, in % and to no finer than 0.001, for equal paths. It depends only on the field times the path. A mean is over fields and currents along x, y and z. These values have no lab check.", "transverse_mean": {"r²SCAN": {"100 T nm": 0.48, "1000 T nm": 22.0}, "PBEsol": {"100 T nm": 0.51, "1000 T nm": 22.0}, "LAK": {"100 T nm": 0.47, "1000 T nm": 21.0}, "HSE06": {"100 T nm": 0.47, "1000 T nm": 21.0}, "r²SCAN with spin–orbit coupling": {"100 T nm": 0.47, "1000 T nm": 21.0}}, "longitudinal_mean": {"r²SCAN": {"100 T nm": 0.17, "1000 T nm": 2.9}, "PBEsol": {"100 T nm": 0.17, "1000 T nm": 2.7}, "LAK": {"100 T nm": 0.17, "1000 T nm": 2.9}, "HSE06": {"100 T nm": 0.17, "1000 T nm": 3.0}, "r²SCAN with spin–orbit coupling": {"100 T nm": 0.15, "1000 T nm": 2.8}}}, "Fermi_surface": {"r²SCAN": {"rho_lambda_1e-16_ohm_m2": 30.6, "mean_speed_1e5_m_s": 8.91, "ballistic_conductance_1e15_S_m2": {"(001)": 0.21, "(110)": 0.248, "(111)": 0.26}}, "PBEsol": {"rho_lambda_1e-16_ohm_m2": 30.4, "mean_speed_1e5_m_s": 8.85, "ballistic_conductance_1e15_S_m2": {"(001)": 0.208, "(110)": 0.249, "(111)": 0.262}}, "LAK": {"rho_lambda_1e-16_ohm_m2": 30.7, "mean_speed_1e5_m_s": 8.63, "ballistic_conductance_1e15_S_m2": {"(001)": 0.211, "(110)": 0.248, "(111)": 0.257}}, "HSE06": {"rho_lambda_1e-16_ohm_m2": 30.7, "mean_speed_1e5_m_s": 10.0, "ballistic_conductance_1e15_S_m2": {"(001)": 0.21, "(110)": 0.248, "(111)": 0.257}}, "r²SCAN with spin–orbit coupling": {"rho_lambda_1e-16_ohm_m2": 30.6, "mean_speed_1e5_m_s": 8.74, "ballistic_conductance_1e15_S_m2": {"(001)": 0.21, "(110)": 0.248, "(111)": 0.259}}}, "at_0_K": {"Hall_coefficient_1e-10_m3_C": {"r²SCAN": {"equal_mean_free_paths": 4.97, "equal_relaxation_times": 5.86}}, "largest_change_of_a_component_with_finer_meshes_and_sheets_in_r²SCAN": {"equal_mean_free_paths": {"1e-10_m3_C": 0.002, "percent_of_the_largest_component": 0.0}, "equal_relaxation_times": {"1e-10_m3_C": 0.004, "percent_of_the_largest_component": 0.1}}}, "copper_calculated_likewise": {"Hall_coefficient_at_295_K_1e-10_m3_C": {"with_the_phonons'_scattering": {"r²SCAN": -0.399, "PBEsol": -0.389, "RPBE": -0.477}, "equal_mean_free_paths": {"r²SCAN": -0.357, "PBEsol": -0.358, "LAK": -0.35, "HSE06": -0.375}, "equal_relaxation_times": {"r²SCAN": -0.452, "PBEsol": -0.453, "LAK": -0.444, "HSE06": -0.472}}, "transverse_magnetoresistance_at_100_T_nm_percent": {"r²SCAN": 0.027, "PBEsol": 0.027, "LAK": 0.027, "HSE06": 0.028}}, "structure_in_r²SCAN": {"conventional_cell": {"lengths_A": [5.1431, 5.1431, 5.1431], "angles_deg": [90.0, 90.0, 90.0]}, "primitive_vectors_A": [[5.1431, 0.0, 0.0], [0.0, 5.1431, 0.0], [0.0, 0.0, 5.1431]], "fractional_sites": [["Cs", 0.0, 0.0, 0.0], ["Au", 0.5, 0.5, 0.5], ["Cl", 0.0, 0.5, 0.5], ["Cl", 0.5, 0.0, 0.5], ["Cl", 0.5, 0.5, 0.0]]}, "run_times": ["r²SCAN relaxation of the crystal, with a search for lower electronic states, in our DFT code (5 atoms): 41 s on 32 vCPUs (AMD EPYC 9755).", "r²SCAN Fermi sheets at 295 K, with their orbits in a magnetic field, in our DFT code (5 atoms): 58 s on 16 vCPUs (Intel Xeon).", "r²SCAN Fermi sheets at 0 K, with their orbits in a magnetic field, in our DFT code, 2 runs (5 atoms): 12 to 13 s each on 16 vCPUs (AMD EPYC, AMD EPYC 9755).", "PBEsol Fermi sheets at 295 K, with their orbits in a magnetic field, in our DFT code (5 atoms): 32 s on 16 vCPUs (Intel Xeon).", "LAK Fermi sheets at 295 K, with their orbits in a magnetic field, in our DFT code (5 atoms): 47 s on 16 vCPUs (AMD EPYC).", "HSE06 Fermi sheets at 295 K, with their orbits in a magnetic field, in our DFT code (5 atoms): 34 s on 16 vCPUs (AMD EPYC).", "r²SCAN with spin–orbit coupling Fermi sheets at 295 K, with their orbits in a magnetic field, in our DFT code (5 atoms): 54 s on 16 vCPUs (Intel Xeon)."]}